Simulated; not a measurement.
{"formula": "Hf4Bi3Te", "space_group": "Pmmn", "property": "Bader charges", "method": {"name": "r²SCAN+rVV10, with Bader's analysis of the density", "program": "our DFT code", "known_error": "In our tests on over 100 crystals, our DFT code's and VASP's mean charges of an element differed by 0.01 e in the median, and by about 0.3 e at most, in perchlorates, where our DFT code's match a calculation with all the electrons."}, "notes": ["A Bader charge is not an oxidation state: in a salt it's usually smaller, and in an alloy it also counts how the atoms share the space.", "Our own script averages the atoms' charges, and gives any maximum of the density on a bond between two like atoms of a non-metal or metalloid to those atoms.", "Electrons between the atoms, as in an electride, count as an atom's unless the density has a maximum there.", "The values leave out spin–orbit coupling."], "values": {"mean_charges_e": {"Hf": 1.0, "Bi": -0.96, "Te": -1.13}, "mean_basin_volumes_Å3": {"Hf": 18.1, "Bi": 33.5, "Te": 32.8}}, "structure": {"origin_choice": 2, "cell": {"a": 5.331, "b": 10.671, "c": 7.235}, "sites": [["Hf", "2a", 0.25, 0.25, 0.1219], ["Hf", "2b", 0.25, 0.75, 0.1244], ["Hf", "4e", 0.25, 0.5012, 0.8804], ["Bi", "2a", 0.25, 0.25, 0.6918], ["Bi", "4e", 0.25, 0.5006, 0.3106], ["Te", "2b", 0.25, 0.75, 0.7136]], "relaxed_in": "r²SCAN+rVV10", "starting_structure": "a calculated one from the Open Quantum Materials Database"}, "ground_state": {"method": "r²SCAN+rVV10", "program": "our DFT code", "energy_above_hull_meV_per_atom": 0, "magnetic_order": "none"}, "run_times": {"this_property": ["Our DFT code, r²SCAN+rVV10 single point with Bader charges (16 atoms, 210 k-points): 32 s on 16 vCPUs (Intel Xeon)."]}}